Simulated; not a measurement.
{"formula": "In2CrF5", "space_group": "C2/m", "property": "orbital make-up of the electronic states", "method": {"name": "r²SCAN+U+rVV10 (U = 1 eV on Cr), with Löwdin's projections of the states", "program": "our DFT code", "known_error": "In our tests on eleven compounds of Cr to Ni, VASP's U, which acts on other orbitals than our DFT code's, gave the d states 1 to 9 points more of the valence edge, in one made the lowest empty state another band's, and moved the d states' centre up by up to 0.4 eV and the anion's p down by up to 0.6 in the five where those were compared, while another choice of orbitals often changes a share by 10 to 60% of itself."}, "notes": ["Our DFT code projects the states on free atoms' orbitals, made orthogonal by Löwdin's method, and our own script averages over energy, so counts and shares are approximate.", "A shell's centre is the mean energy of the middle 80% of its filled states, over all its element's atoms, and its marks are the means around their 10% and 90% points. Its count includes its share of the bonds, so a formally empty shell has one too.", "What a shell has below the lowest energy that is counted, as in the 2s bands of N, O and F, is left out, so its count can be short.", "Energies are from the valence-band top, and states are counted down to −12 eV, or −17 for In 5s. A shell may have gaps between its marks, so its centre is a mean and needn't be a level. Weight in a distant band can pull a mark far out, and the centre too.", "The U lowers the filled states of the shell that it acts on and raises the empty ones, so these figures depend on its size.", "The shares of the highest filled and the lowest empty state are means over any states that are degenerate with them. Those within 0.3 eV can differ, since a flatter band nearby can outweigh that state.", "The rest of the states lies in shells that aren't named, such as most elements' outer s, or in no orbital, as between the atoms. Most metals' empty p shells aren't projected on, so their neighbours' counts and shares take in part of that weight.", "These states are calculated without spin–orbit coupling, which would split In 5p.", "The remaining notes are on the crystal's structure and ground state.", "In our tests on five chlorides and bromides, the gap in r²SCAN with a U was up to 1.5 eV too narrow. We have tested no fluoride, whose gap may be several eV too narrow.", "r²SCAN+U+rVV10 can choose the wrong magnetic order, or give one to a crystal that really has none."], "values": {"filled_shells": {"In 5s": {"electrons_per_atom": 1.7, "centre_eV": -2.18, "lower_mark_eV": -6.5, "upper_mark_eV": -0.3}, "In 5p": {"electrons_per_atom": 0.6, "centre_eV": -4.06, "lower_mark_eV": -6.6, "upper_mark_eV": -1.0}, "Cr 3d": {"electrons_per_atom": 3.9, "centre_eV": -3.7, "lower_mark_eV": -6.8, "upper_mark_eV": -1.7}, "F 2p": {"electrons_per_atom": 5.6, "centre_eV": -5.36, "lower_mark_eV": -6.8, "upper_mark_eV": -3.8}}, "shares_within_0.3_eV_of_the_valence_band_top_percent": {"In 5s": 72, "F 2p": 18, "In 5p": 5, "Cr 3d": 3, "the rest": 1}, "shares_within_0.3_eV_of_the_conduction_band_bottom_percent": {"Cr 3d": 75, "F 2p": 9, "In 5p": 6, "the rest": 10}, "shares_of_the_highest_filled_state_percent": {"In 5s": 75, "F 2p": 18, "In 5p": 4, "Cr 3d": 3, "the rest": 1}, "shares_of_the_lowest_empty_state_percent": {"Cr 3d": 62, "In 5p": 21, "F 2p": 6, "the rest": 10}}, "structure": {"cell": {"a": 10.682, "b": 6.545, "c": 3.861, "beta": 100.71}, "sites": [["In", "4i", 0.3352, 0, 0.3159], ["Cr", "2a", 0, 0, 0], ["F", "2c", 0, 0, 0.5], ["F", "8j", 0.1317, 0.2001, 0.071]], "relaxed_in": "r²SCAN+U+rVV10 (U = 1 eV on Cr)", "starting_structure": "a calculated one from the Alexandria database"}, "ground_state": {"method": "r²SCAN+U+rVV10", "program": "our DFT code", "energy_above_hull_meV_per_atom": 48, "magnetic_order": "antiferromagnetic"}, "notes_on_the_results": {"notes": ["The remaining notes are on the crystal's structure and ground state.", "Another structure of this formula, one built by analogy with a form of In₂VF₅, in space group P-1, lies 34 meV per atom below the crystal."]}, "run_times": {"this_property": ["Our DFT code, r²SCAN+U+rVV10 single point with density of states (16 atoms, 100 k-points, 990-point k-mesh for the density of states, spin-polarised): 1.7 min on 16 vCPUs (AMD EPYC)."]}}